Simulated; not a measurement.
{"formula": "YFe4Al", "space_group": "F-43m", "property": "orbital make-up of the electronic states", "method": {"name": "r²SCAN, with Löwdin's projections of the states", "program": "our DFT code", "known_error": "In our tests on 61 crystals, our DFT code and VASP agreed within 0.05 eV on a centre and 1 point on a share nine times in ten, but another choice of orbitals often changes a share by 10 to 60% of itself, and typically moves a centre by 0.1 eV, or by 0.3 for an early metal's d and 0.7 for a metal's p."}, "notes": ["Our DFT code projects the states on free atoms' orbitals, made orthogonal by Löwdin's method, and our own script averages over energy, so counts and shares are approximate.", "A shell's centre is the mean energy of the middle 80% of its filled states, over all its element's atoms, and its marks are the means around their 10% and 90% points. Its count includes its share of the bonds, so a formally empty shell has one too.", "Energies are from the Fermi level, and states are counted down to −12 eV, or −17 for Y 4d and Al 3p. A shell may have gaps between its marks, so its centre is a mean and needn't be a level. Weight in a distant band can pull a mark far out, and the centre too.", "Densities of states are of both spins, and are converged to about 5%, except beside narrow peaks and in dips. Those at the Fermi level are averaged over about 0.1 eV, so beside a steep edge they take in its tail.", "The rest of the states lies in shells that aren't named, such as most elements' outer s, or in no orbital, as between the atoms. Most metals' empty p shells aren't projected on, so their neighbours' counts and shares take in part of that weight.", "The d shell of Y is wide enough to take in part of the neighbours' states, so its weight in the filled states and at the Fermi level can be too high.", "The remaining notes are on the crystal's structure and ground state.", "r²SCAN puts the magnetic metals Cr, Fe and Co too low in energy beside many of their compounds, so one that has been made can seem unstable, most of all where that element is among its competing phases.", "r²SCAN can give a metal moments that are too large, or that the real one lacks, and can choose the wrong order."], "values": {"filled_shells": {"Y 4d": {"electrons_per_atom": 2.5, "centre_eV": -2.43, "lower_mark_eV": -5.2, "upper_mark_eV": -0.4}, "Fe 3d": {"electrons_per_atom": 6.7, "centre_eV": -2.39, "lower_mark_eV": -4.1, "upper_mark_eV": -0.7}, "Al 3p": {"electrons_per_atom": 2.5, "centre_eV": -2.98, "lower_mark_eV": -5.2, "upper_mark_eV": -0.6}}, "states_at_the_fermi_level_per_eV_per_atom": 1.06, "mean_states_per_eV_per_atom_in_ranges_from_the_fermi_level": {"−1.5 to 0 eV": 1.14, "−0.3 to 0 eV": 0.68, "0 to 0.3 eV": 0.95, "0 to 1.5 eV": 0.62}, "shares_at_the_fermi_level_percent": {"Fe 3d": 67, "Y 4d": 12, "Al 3p": 9, "the rest": 12}, "states_at_the_fermi_level_per_eV_per_atom_of_its_element": {"Y 4d": 0.75, "Fe 3d": 1.07, "Al 3p": 0.56}}, "structure": {"cell": {"a": 7.114}, "sites": [["Y", "4a", 0, 0, 0], ["Fe", "16e", 0.6248, 0.6248, 0.6248], ["Al", "4c", 0.25, 0.25, 0.25]], "relaxed_in": "r²SCAN", "starting_structure": "a calculated one from the Alexandria database"}, "ground_state": {"method": "r²SCAN", "program": "our DFT code", "energy_above_hull_meV_per_atom": 137, "magnetic_order": "ferromagnetic"}, "notes_on_the_results": {"notes": ["Within 1.5 eV of the Fermi level the density of states, per eV and atom and averaged over about 0.1 eV, is highest (1.41) at −0.85 eV. Within 1.5 eV of the Fermi level it is lowest (0.30) at +0.95 eV."]}, "run_times": {"this_property": ["Our DFT code, r²SCAN single point with density of states (6 atoms, 9×9×9 k-mesh, 16×16×16 k-mesh for the density of states, spin-polarised): 56 s on 4 vCPUs (AMD EPYC)."]}}